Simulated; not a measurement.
{"formula": "ScMgRhSn", "space_group": "F-43m", "property": "relaxed structure and formation energy", "method": {"name": "r²SCAN", "program": "dft", "known_error": "On alloys and other crystals with few anions or none in our tests, it missed measured formation enthalpies by 0.05 eV per atom and volumes by 1.5% on average. Its competing phases and elements may have used any of our builds. Put on one zero, their energies agreed within 0.13 meV per atom in nine of ten, but about one magnetic run in fifty ended in another state."}, "notes": ["A learned potential took the relaxation's first steps, and DFT finished it. No distortion of lower symmetry was looked for, except any that an order of spins or orbitals brings, so the crystal may be unstable against one.", "The values with spin–orbit coupling rest on a further run, with no atom moved. All the others leave it out.", "The hull is built from a list of measured and predicted phases of these elements, in the same method. Most of those were relaxed by a learned potential and then loosely by DFT, which in a few left the potential's cell as it was.", "In our tests the cohesive energies of 22 transition metals missed by 0.4 eV per atom on average, and a compound carries its elements' errors in proportion.", "The formation energy is relative to hcp Sc (ferromagnetic in r²SCAN, unlike the real metal; the moments lower that metal by about 40 meV per Sc atom), hcp Mg, fcc Rh and grey Sn.", "Our list of phases has no other structure of this formula, so none was compared.", "In an intermetallic compound, boride, carbide or silicide of a transition metal, the gap in r²SCAN can be too wide as well as too narrow."], "caution": "Some of these results are doubtful; see the notes after them.", "structure": {"cell": {"a": 6.572}, "sites": [["Sc", "4a", 0, 0, 0], ["Mg", "4c", 0.25, 0.25, 0.25], ["Rh", "4d", 0.75, 0.75, 0.75], ["Sn", "4b", 0.5, 0.5, 0.5]], "relaxed_in": "r²SCAN", "before_relaxation": {"source": "a calculated one from the Open Quantum Materials Database", "space_group": "F-43m", "cell": {"a": 6.611}, "sites": [["Sc", "4a", 0, 0, 0], ["Mg", "4c", 0.25, 0.25, 0.25], ["Rh", "4d", 0.75, 0.75, 0.75], ["Sn", "4b", 0.5, 0.5, 0.5]]}}, "values": {"formation_energy_eV_per_atom": -0.619, "energy_above_hull_meV_per_atom": 91, "cohesive_energy_eV_per_atom": 4.23, "band_gap_eV": 0.42, "gap_is_direct": false, "least_direct_gap_eV": 1.24, "density_g_per_cm3": 6.81, "volume_Å3_per_atom": 17.74, "magnetic_order": "none", "formation_energy_with_spin_orbit_eV_per_atom": -0.617, "band_gap_with_spin_orbit_eV": 0.42, "least_direct_gap_with_spin_orbit_eV": 1.22, "dimensions_of_bonding": 3, "is_polar": false, "nearest_neighbours_Å": {"Mg–Sn": 2.85, "Sc–Mg": 2.85, "Sc–Rh": 2.85}, "neighbours": {"Sc": "4 Mg at 2.85 Å, 4 Rh at 2.85 Å and 6 Sn at 3.29 Å", "Mg": "4 Sc at 2.85 Å, 4 Sn at 2.85 Å and 6 Rh at 3.29 Å", "Rh": "4 Sc at 2.85 Å, 4 Sn at 2.85 Å and 6 Mg at 3.29 Å", "Sn": "4 Mg at 2.85 Å, 4 Rh at 2.85 Å and 6 Sc at 3.29 Å"}, "lowest_mixture_of_other_formulas": [{"formula": "Sc2Rh3Sn2", "space_group": "R3m", "share_of_atoms": 0.35, "formation_energy_eV_per_atom": -0.962, "structure_is_by_analogy": true}, {"formula": "Mg2Sn", "space_group": "Fm-3m", "share_of_atoms": 0.25, "formation_energy_eV_per_atom": -0.26, "structure_is_from": "the Materials Project"}, {"formula": "Sc5MgRh6", "space_group": "Immm", "share_of_atoms": 0.2, "formation_energy_eV_per_atom": -1.013, "structure_is_from": "Alexandria"}, {"formula": "ScMgSn", "space_group": "I4/mmm", "share_of_atoms": 0.2, "formation_energy_eV_per_atom": -0.531, "structure_is_from": "our own calculations"}], "energy_above_that_mixture_meV_per_atom": 91}, "notes_on_the_results": {"notes": ["With a gap as narrow as this crystal's, r²SCAN can put the wrong valley lowest, as it does in Ge.", "No moments survive from a start with parallel spins.", "The band gap is indirect, from a point near k = (0.28, 0.28, 0) to a point near k = (0.78, 0, 0). The least direct gap lies at a point near k = (0.36, 0.13, 0). Here k is in the reciprocal axes of the conventional cell."]}, "run_times": {"relaxation_and_ground_state": ["The learned potential PET-MAD, first guess at the structure, which DFT may not use (4 atoms): 13 s on 4 vCPUs (AMD EPYC).", "r²SCAN single point, 3 runs (4 atoms): from 4 s (8×8×8 k-mesh) to 6 s (5×5×5 k-mesh, spin-polarised) on 4 vCPUs (AMD EPYC), summing to 15 s.", "r²SCAN relaxation (4 atoms, 7×7×7 k-mesh, 4 steps): 7 s on 4 vCPUs (AMD EPYC).", "r²SCAN single point with band energies, 3 runs (4 atoms, 7×7×7 k-mesh): from 5 s (bands at 11 k-points) to 6 s (bands at 29 k-points) on 4 vCPUs (AMD EPYC), summing to 17 s.", "r²SCAN+SOC single point with band energies (4 atoms, 6×6×6 k-mesh, bands at 10 k-points): 8 s on 4 vCPUs (AMD EPYC).", "Together these used 4.0 vCPU-minutes."]}}